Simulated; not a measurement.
{"formula": "Gd2YIrAu2In3", "space_group": "Amm2", "property": "magnetic ground state among collinear orders", "method": {"name": "r²SCAN", "program": "dft", "known_error": "On compounds whose moments are Gd's in our tests, it told rightly whether a magnet has a net moment or is an antiferromagnet in 74 of 88, and gave a net moment to 14 of the 68 antiferromagnets. Its competing phases and elements may have used any of our builds. Put on one zero, their energies agreed within 0.13 meV per atom in nine of ten, but about one magnetic run in fifty ended in another state."}, "notes": ["The moments are spins alone, and a site's is that within a sphere whose radius is about 0.4 of its atom's shortest bond.", "The values with spin–orbit coupling rest on a further run, with no atom moved and the spins started along c. All the others leave it out.", "r²SCAN can choose the wrong magnetic order in a metal."], "caution": "Some of these results are doubtful; see the notes after them.", "values": {"magnetic_order": "antiferromagnetic", "kind_of_order_is_decided_in_this_method": true, "net_moment_μB_per_formula_unit": 0.0, "site_moments_μB": {"Gd": [7.15, -7.15], "Ir": [0.12, -0.12]}, "with_spin_orbit": {"sizes_of_spin_moments_μB": {"Gd": 7.11}}, "without_it_on_the_same_k_points": {"sizes_of_spin_moments_μB": {"Gd": 7.14}}, "list_of_orders": [{"order": "the ground state's order (spins opposed in all of the Gd–Gd pairs at 4.03 Å, all at 4.06 Å and none at 5.27 Å)", "energy_meV_per_magnetic_atom": -19.9}, {"order": "spins opposed in all of the Gd–Gd pairs at 4.03 Å, half at 4.06 Å and none at 5.27 Å", "energy_meV_per_magnetic_atom": -6.5}, {"order": "spins opposed in all of the Gd–Gd pairs at 4.03 Å, half at 4.06 Å and all at 5.27 Å", "energy_meV_per_magnetic_atom": -6.0}, {"order": "spins opposed in all of the Gd–Gd pairs at 4.03 Å, all at 4.06 Å and all at 5.27 Å", "energy_meV_per_magnetic_atom": -2.7}, {"order": "parallel spins", "energy_meV_per_magnetic_atom": 0}]}, "structure": {"cell": {"a": 4.005, "b": 13.252, "c": 7.673}, "sites": [["Gd", "4d", 0, 0.1993, 0], ["Y", "2a", 0, 0, 0.4028], ["Ir", "2a", 0, 0, 0.8026], ["Au", "4e", 0.5, 0.1662, 0.3014], ["In", "2b", 0.5, 0, 0.0536], ["In", "4e", 0.5, 0.1252, 0.6746]], "relaxed_in": "r²SCAN", "starting_structure": "a calculated one from the Open Quantum Materials Database"}, "ground_state": {"method": "r²SCAN", "program": "dft", "energy_above_hull_meV_per_atom": 0}, "notes_on_the_results": {"notes": ["By their coarse meshes of k-points, the list's energies can be several meV off.", "Spins are opposed in all of the Gd–Gd pairs at 4.00 Å and in all at 4.06 Å. The spins form alternating (102) layers, 2.8 Å apart.", "This is the lowest state found from 12 collinear starts. The list's distances and energies, per Gd, are from rougher runs with fewer k-points, on the structure relaxed from parallel spins. With the two compared states relaxed and with the full k-points, this state lies 16.3 meV per Gd below parallel spins. The list leaves out further states, from −1.4 up."]}}